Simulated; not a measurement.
{"formula": "Sc2Ni7", "space_group": "P6_3/mmc", "property": "Bader charges", "method": {"name": "r²SCAN, with Bader's analysis of the density", "program": "our DFT code", "known_error": "In our tests on over 100 crystals, our DFT code's and VASP's mean charges of an element differed by 0.01 e in the median, and by about 0.3 e at most, in perchlorates, where our DFT code's match a calculation with all the electrons."}, "notes": ["Sites are numbered by element in the order of the structure's list, and are given only where an element's atoms differ by 0.05 e or more.", "A Bader charge is not an oxidation state: in a salt it's usually smaller, and in an alloy it also counts how the atoms share the space.", "Our own script averages the atoms' charges, and gives any maximum of the density on a bond between two like atoms of a non-metal or metalloid to those atoms.", "Electrons between the atoms, as in an electride, count as an atom's unless the density has a maximum there."], "caution": "The crystal's structure or ground state is in some doubt; see the notes after the results.", "values": {"mean_charges_e": {"Sc": 1.6, "Ni": -0.46}, "charges_of_unlike_sites_e": {"Sc1": 1.54, "Sc2": 1.66, "Ni1": -0.65, "Ni2": -0.36, "Ni3": -0.38, "Ni4": -0.36, "Ni5": -0.53}, "mean_basin_volumes_Å3": {"Sc": 10.6, "Ni": 13.4}}, "structure": {"cell": {"a": 4.747, "c": 23.529}, "sites": [["Sc", "4f", "1/3", "2/3", 0.0288], ["Sc", "4f", "1/3", "2/3", 0.1746], ["Ni", "2a", 0, 0, 0], ["Ni", "4e", 0, 0, 0.1664], ["Ni", "4f", "1/3", "2/3", 0.6665], ["Ni", "6h", 0.8334, 0.6668, 0.25], ["Ni", "12k", 0.1679, 0.3358, 0.5834]], "relaxed_in": "r²SCAN", "starting_structure": "a calculated one from the Materials Project"}, "ground_state": {"method": "r²SCAN", "program": "our DFT code", "energy_above_hull_meV_per_atom": 3, "magnetic_order": "ferromagnetic", "kind_of_order_is_decided_in_this_method": false}, "notes_on_the_results": {"notes": ["The remaining notes are on the crystal's structure and ground state.", "The magnetic order is undecided, since the lowest states are too close to rank with confidence. DFT often gives a metal weak moments that the real one lacks, so this one's may not be real."]}, "run_times": {"this_property": ["Our DFT code, r²SCAN single point with Bader charges (36 atoms, 484 k-points, spin-polarised): 4.9 min on 16 vCPUs (AMD EPYC)."]}}